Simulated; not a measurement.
{"formula": "Cs3UCl8", "space_group": "P6_3mc", "property": "electric field gradients and quadrupole couplings", "method": {"name": "r²SCAN+U (U = 1 eV on uranium)", "program": "dft", "known_error": "In our tests on 74 crystals, none a known magnet or with a U, 83 quadrupole couplings lay typically 10% from the measured ones, but small ones can be far off, and in four salts with nearly degenerate d orbitals Fe's Mössbauer splittings were mostly 1.6 to 3 times too large."}, "notes": ["The gradients are for atoms at rest. Vzz is the tensor's principal value of largest size. A coupling is the size of eQVzz/h, for the isotope's tabulated quadrupole moment Q (Stone, IAEA, INDC(NDS)-0833, 2021). A site's number counts its element's sites in the structure's order.", "Spin–orbit coupling is left out, which can move the gradients at and beside U. In our tests it moved some heavy elements' by next to nothing, and Bi's in Bi₂Se₃ by over half.", "The gradients are those of the magnetic state, whose order, uneven filling of the orbitals or slight distortion can give a site a gradient or an asymmetry that the structure's symmetry forbids. Where it makes a site's atoms differ, the largest is given. An NQR line leaves out the hyperfine field of that order, which would split it.", "The remaining notes are on the crystal's structure and ground state.", "The ground state's moments on uranium are the spins alone, without the orbital moments that spin–orbit coupling brings. The real moments on uranium, and their order, may be quite different, or they may vanish.", "In our tests on UO₂, CeO₂ and CeF₃, the gap in r²SCAN+U was about 1 to 3 eV too narrow (against the measured gaps in Chen and Kaltsoyannis, J. Phys. Chem. C 126, 11426, 2022; Lukens et al., Chemical Science, 2023; and Itoh et al., Journal of Luminescence, 2009).", "With spin–orbit coupling a gap in r²SCAN+U is usually too narrow, so it needn't be nearer the real one than the gap without.", "r²SCAN+U can choose the wrong magnetic order, or give one to a crystal that really has none."], "caution": "Some of these results are doubtful; see the notes after them.", "values": {"sites": {"Cs": {"Vzz_1e21_V_per_m2": -5.65, "asymmetry": 0.04, "isotope": "133Cs", "quadrupole_coupling_size_MHz": 0.468, "highest_NQR_line_MHz": 0.1}, "U": {"Vzz_1e21_V_per_m2": null}, "Cl1": {"Vzz_1e21_V_per_m2": -0.26, "asymmetry": 0.0, "Vzz_axis": "along c", "isotope": "35Cl", "quadrupole_coupling_size_MHz": 0.514, "highest_NQR_line_MHz": 0.257}, "Cl2": {"Vzz_1e21_V_per_m2": 7.58, "asymmetry": 0.0, "Vzz_axis": "along c (towards a neighbouring U)", "isotope": "35Cl", "quadrupole_coupling_size_MHz": 15.0, "highest_NQR_line_MHz": 7.49}, "Cl3": {"Vzz_1e21_V_per_m2": 7.49, "asymmetry": 0.36, "Vzz_axis": "towards a neighbouring U", "isotope": "35Cl", "quadrupole_coupling_size_MHz": 14.8, "highest_NQR_line_MHz": 7.56}, "Cl4": {"Vzz_1e21_V_per_m2": 7.43, "asymmetry": 0.84, "Vzz_axis": "towards a neighbouring U", "isotope": "35Cl", "quadrupole_coupling_size_MHz": 14.7, "highest_NQR_line_MHz": 8.16}}}, "structure": {"cell": {"a": 10.355, "c": 8.931}, "sites": [["Cs", "6c", 0.1532, 0.8468, 0], ["U", "2b", "1/3", "2/3", 0.4264], ["Cl", "2a", 0, 0, 0.2512], ["Cl", "2b", "1/3", "2/3", 0.1107], ["Cl", "6c", 0.2205, 0.7795, 0.6068], ["Cl", "6c", 0.4712, 0.5288, 0.3352]], "relaxed_in": "r²SCAN+U (U = 1 eV on uranium)", "starting_structure": "a calculated one from the Alexandria database"}, "ground_state": {"method": "r²SCAN+U", "program": "dft", "energy_above_hull_meV_per_atom": 21, "magnetic_order": "ferromagnetic", "kind_of_order_is_decided_in_this_method": false}, "notes_on_the_results": {"notes": ["In 10²¹ V/m², Vzz comes out as +2.31 (asymmetry 0.00) at U. That isn't given as a value, since the f shell may be partly filled, and this calculation can't be relied on for which of its orbitals are filled.", "By Löwdin's projections, Cl2's p orbital along the axis of Vzz holds 1.73 electrons, and the two across it 1.84 each on average; Cl3's p orbital along the axis of Vzz holds 1.66 electrons, and the two across it 1.81 each on average; Cl4's p orbital along the axis of Vzz holds 1.67 electrons, and the two across it 1.82 each on average. These counts move charge from anions to cations, so they compare only between sites with like neighbours, and to about 0.03 electron. In our tests an imbalance of under 0.2 electron followed the gradient poorly.", "Where the asymmetry is near 1, Vzz's sign and axis say little.", "The remaining notes are on the crystal's structure and ground state.", "The magnetic order is undecided, since the lowest states are too close to rank with confidence. The spins lie 7.5 Å or more apart and hardly couple, so they would be paramagnetic at all but the lowest temperatures.", "The gap depends on the order: in r²SCAN+U and on the same k-points, another state, with opposed spins and no net moment, has a gap that is 0.08 eV wider.", "The electrons with a U may settle in several states, and this is the lowest that a search found in this cell."]}, "run_times": {"this_property": ["r²SCAN+U single point with electric field gradients (24 atoms, 80 k-points, spin-polarised): 73 s on 16 vCPUs (Intel Xeon).", "r²SCAN+U single point (24 atoms, 80 k-points, spin-polarised): 75 s on 16 vCPUs (Intel Xeon).", "Together these used 39 vCPU-minutes."]}}